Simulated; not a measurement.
{"formula": "K2Na3GaBr6", "space_group": "C2/m", "property": "refractive index and optical absorption", "method": {"name": "r²SCAN+rVV10 by independent particles, moved to HSE06's gap, without excitons, local fields, phonons or spin–orbit coupling", "program": "dft", "known_error": "In our tests on 54 crystals with direct gaps over 1.2 eV, it missed the refractive index measured below the gap by 3% on average, while Abbe numbers were about a quarter too high, and absorption near the edge was often only half the measured."}, "notes": ["The onsets rest on HSE06's gap, which is too narrow in such halides, and leave out excitons, which lower a real edge and so take back part of that error. In our tests on five, that gap lay from 1.5 eV under the measured edge of absorption to 0.3 above it.", "Coordinates of k are in the reciprocal axes of the conventional cell.", "The remaining notes are on the crystal's structure and ground state.", "The gap of a halide in r²SCAN+rVV10 is typically 25 to 35% too narrow, by our tests."], "structure": {"cell": {"a": 19.117, "b": 4.332, "c": 8.788, "beta": 104.63}, "sites": [["K", "4i", 0.3348, 0, 0.1713], ["Na", "2a", 0, 0, 0], ["Na", "4i", 0.3335, 0, 0.6672], ["Ga", "2c", 0, 0, 0.5], ["Br", "4i", 0.1607, 0, 0.0967], ["Br", "4i", 0.1701, 0, 0.5643], ["Br", "4i", 0.4933, 0, 0.757]], "relaxed_in": "r²SCAN+rVV10", "starting_structure": "a calculated one from the Alexandria database"}, "values": {"refractive_index_at_long_wavelengths": 1.79, "electronic_permittivity": 3.19, "refractive_index_at_589_nm": 1.83, "refractive_index_at_589_nm_by_polarisation": {"at 49° from c": 1.83, "along b": 1.83, "at 35° from a": 1.85}, "birefringence_at_long_wavelengths": 0.022, "birefringence_at_589_nm": 0.024, "abbe_number": 23, "onset_of_direct_absorption_at_1_per_μm_eV": 4.29, "onset_above_band_gap_eV": 0.07, "onset_of_direct_absorption_at_10_per_μm_eV": 4.66, "direct_absorption_at_589_nm_per_μm": 0, "efficiency_of_an_ideal_solar_cell_0.5_μm_thick_by_direct_absorption_percent": 0.0}, "ground_state": {"method": "r²SCAN+rVV10", "program": "dft", "energy_above_hull_meV_per_atom": 55, "magnetic_order": "none"}, "notes_on_the_results": {"notes": ["Every transition is moved up by 0.52 eV, which makes the least direct gap 4.27 eV, as in HSE06. The band gap in HSE06 is 4.22 eV, and without phonons nothing is absorbed between the two.", "The transition across r²SCAN+rVV10's least direct gap, at the zone-boundary point k = (1, 0, −0.5), is allowed: its Kane energy 2|p|²/m is 1.15 eV, as a mean over polarisations.", "Some polarisation reaches 1 per μm at 4.27 eV, and at 4.63 eV all of them do, a spread of 0.36 eV. The first polarisation lies nearly perpendicular to the ab plane and the last along b, 90° apart.", "Up to 11 eV, the mean ε₂, smoothed by 0.1 eV, has 5 peaks, of which the lowest in energy and the most prominent are 2.2 at 5.1 eV, 3.8 at 5.9 eV, 2.5 at 7.1 eV and 4.1 at 8.5 eV."]}, "run_times": {"this_property": ["HSE06 single point with band energies (12 atoms, 15 k-points, bands at 7 k-points): 18 s on 16 vCPUs (Intel Xeon).", "r²SCAN+rVV10 single point with independent-particle optics (12 atoms, 60 k-points, 30-point k-mesh for the optics, 113 bands, k·p interpolation between the k-points): 85 s on 4 vCPUs (Intel Xeon).", "r²SCAN+rVV10 single point with independent-particle optics (12 atoms, 60 k-points, 1 k-point for the optics, 31 empty bands): 42 s on 4 vCPUs (Intel Xeon).", "Together these used 13 vCPU-minutes."]}}